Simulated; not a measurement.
{"formula": "W2Ir5Pt", "space_group": "Amm2", "property": "plasma frequency and Fermi velocity", "method": {"name": "r²SCAN", "program": "The DFT code and BoltzTraP2 26.3.1", "known_error": "In our tests on 28 metals, its plasma frequencies missed the measured ones by 13% in the median and were mostly too high, most of all in the magnets Fe and FeSn, at 1.7 and 2.6 times the measured."}, "notes": ["BoltzTraP2 interpolated the bands from 754 irreducible k-points. The sums over the Fermi surface are at 300 K, without spin–orbit coupling. The plasma frequency is Drude's, unscreened. All electrons are taken to have one mean free path λ, which isn't calculated. Correlations that make electrons heavier are left out."], "values": {"plasma_frequency_eV": 4.09, "rms_fermi_velocity_1e5_m_per_s": 3.97, "resistivity_times_mean_free_path_1e-16_ohm_m2": 12.6, "lowest_plasma_frequency_eV": 3.83, "highest_plasma_frequency_eV": 4.35, "resistivity_times_mean_free_path_along_best_axis_1e-16_ohm_m2": 11.7, "resistivity_times_mean_free_path_along_worst_axis_1e-16_ohm_m2": 13.9}, "structure": {"cell": {"a": 4.415, "b": 5.535, "c": 9.541}, "sites": [["W", "2a", 0, 0, 0], ["W", "2b", 0.5, 0, 0.3287], ["Ir", "2a", 0, 0, 0.4991], ["Ir", "4d", 0, 0.2473, 0.2476], ["Ir", "4e", 0.5, 0.2469, 0.5793], ["Pt", "2b", 0.5, 0, 0.8322]], "relaxed_in": "r²SCAN", "starting_structure": "a calculated one from the Open Quantum Materials Database"}, "ground_state": {"method": "r²SCAN", "program": "dft", "energy_above_hull_meV_per_atom": 48, "magnetic_order": "none"}, "notes_on_the_results": {"notes": ["The plasma frequency is 4.35 eV along c, 4.08 along b and 3.83 along a, with a root mean square of 4.09. On their own k-mesh, these sums have 0.59 states per eV and atom at the Fermi level.", "The resistivity times λ is 11.7 × 10⁻¹⁶ Ω m² along c, 12.4 along b and 13.9 along a, with a harmonic mean of 12.6."]}, "run_times": {"this_property": ["r²SCAN single point with band energies (8 atoms, 360 k-points, bands at 120 k-points): 26 s on 4 vCPUs (AMD EPYC).", "r²SCAN single point with band energies, 4 runs (8 atoms, 360 k-points): from 17 s (bands at 320 k-points) to 26 s (bands at 754 k-points) on 16 vCPUs (AMD EPYC), summing to 85 s.", "BoltzTraP2, band interpolation and Boltzmann transport, 3 runs (8 atoms, 8 bands): from 6 s (301 irreducible k-points) to 11 s (754 irreducible k-points) on 4 vCPUs (AMD EPYC), summing to 24 s.", "Together these used 26 vCPU-minutes."]}}